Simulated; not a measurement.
{"material": "amorphous SiO₂/largely crystalline HfO₂ with an oxide layer of 50% In and 50% Li, at 3.6×10¹⁴ cations/cm²", "family": "thinner and thicker dipole layers between amorphous silica and largely crystalline hafnia", "design": {"dopant": "Li", "codopant": "In", "share": 50, "cations": 4}, "added_cations_1e14_per_cm2": {"In": 1.81, "Li": 1.81}, "method": "Learned potentials made this structure. NEP89 quenched the two films, and PET-MAD relaxed them, and then, with every mass set to 25 u, melted the middle of the stack at 5000 K, held it at 3200 K for 4.5 ps, cooled it to 1400 K in 9 ps and then to 100 K, and relaxed it. r²SCAN at 500 eV (PAW, Γ point, dipole correction) then relaxed it for up to 12 steps, towards 0.12 eV/Å. Atoms tagged 0 stayed where the potentials put them, and those tagged 2 moved as one body. The undoped stacks' and crystalline oxides' values were calculated beforehand in the DFT code, with the same PAW files. A threshold shift is the vacuum step of a blank, which is the same stack with a layer of HfO₂, less this stack's. The blank's layer has as many cations as this one. What HSE06 adds to the blank is taken from a blank with eight. No cell was tested for whether bonds still join the silica to the hafnia.", "check_against_measurements": "At this dose the method failed its check. With La, Al and Y, mean shifts from the blank were 0.165 V off, where predicting no shift gives 0.166, though the three came out in the measured order. From the stack with no layer, which wasn't the check's zero, they were 0.05 V off. The measured values were interpolated or scaled from other doses, and the other elements and quantities are unchecked at this one. No measured shift was compared for In. No measured shift was compared for Li.", "limits": "There is no silicon channel, gate metal or fixed charge, and the layer was put at the interface by hand. The potentials have no explicit long-range electrostatics. PET-MAD's energies favour large dipoles more than r²SCAN's do, so it probably exaggerates differences between layers. The slab's free faces can set its gap. The melt's height is fixed by an assumed volume for each oxide, which the added thickness mostly repeats.", "note": "This is one small glass. Its step scatters from glass to glass by 0.6 to 1.2 V, depending on the layer, so only the mean of many is a prediction. A state's shares are as the DFT code divides it among the atoms, and another division would give other shares.", "zero_of_the_shifts": "The blank only adds HfO₂ to HfO₂, which should shift nothing, yet its vacuum step lies 0.21 ± 0.05 V from that of the stack with no layer, for an unknown cause. So the zero of these shifts is unsure by about that much, and those from the blank were mostly more negative than the measured ones.", "threshold_shift_of_all_cells_V": {"mean": -0.477, "standard_error": 0.083, "cells": 128, "mean_from_the_stack_with_no_layer": -0.264}, "r2SCAN": {"vacuum_step_hafnia_less_silica_eV": -1.248, "slab_gap_eV": 3.504, "highest_filled_state_shares": {"O": 0.95, "Si": 0.03, "Hf": 0.01, "Li": 0.0, "In": 0.01}, "lowest_empty_state_shares": {"O": 0.5, "Si": 0.05, "Hf": 0.04, "Li": 0.01, "In": 0.39}, "threshold_shift_V": -0.163, "largest_force_left_eV_per_angstrom": 0.254, "dopants": {"In": {"effective_coordination_number": 5.09, "oxygen_bond_angstrom": 2.149, "share_of_its_oxygens_on_Si": 0.45, "share_of_its_oxygens_on_Hf": 0.64}, "Li": {"effective_coordination_number": 2.93, "oxygen_bond_angstrom": 1.964, "share_of_its_oxygens_on_Si": 0.17, "share_of_its_oxygens_on_Hf": 0.83}}, "Si_O_Si_bridges": 44, "oxygens_on_one_Si": 8, "O_O_bonds": 0}, "structure_from_the_learned_potentials": {"cell_angstrom": [10.5, 10.5, 28.0], "elements": "O Si O Si O O Si Si O Si O Si O O O O Si O O O O Si Si O O O Si O O O O O Si O O O O Si O O O O Si O O Si Si Si O O O Si O O Si O O O O O O Si Si O O O O O Si Si Si Si O Hf O O Hf O O O Hf Hf O O O Hf O Hf O Hf O O Hf O O O O Hf O O O O O Hf Hf O O Hf Hf O O Hf Hf O Hf O O Hf O O O O O O O O Hf O Hf O Hf O O O O O O Hf O O O Hf Hf Hf Li O In In O O Li O", "tags": "00111000011111000101011110011001010101110110101111110011011000000000001111222222211212111121222212111111212122222222212111122221112212121111211111111111", "positions_angstrom": [[10.264, 2.8, 5.692], [2.263, 7.018, 7.237], [2.248, 7.129, 13.674], [10.384, 9.968, 12.871], [4.321, 8.777, 10.171], [3.798, 2.827, 8.482], [10.419, 5.594, 7.732], [8.931, 3.667, 6.201], [3.517, 6.931, 6.234], [3.435, 6.273, 12.996], [4.404, 0.918, 10.323], [4.416, 2.508, 9.984], [5.826, 8.248, 17.602], [7.301, 1.784, 12.024], [2.628, 7.058, 8.817], [5.298, 7.05, 8.058], [6.586, 6.3, 8.65], [0.551, 10.491, 11.462], [7.691, 7.498, 8.715], [8.877, 6.463, 10.794], [1.378, 5.684, 7.054], [0.688, 7.27, 14.115], [7.232, 0.235, 12.517], [8.799, 2.558, 10.055], [10.442, 5.85, 14.188], [4.754, 1.205, 6.54], [3.985, 2.627, 6.877], [6.45, 9.973, 11.256], [0.424, 2.399, 18.208], [5.816, 10.239, 8.511], [1.142, 0.468, 6.323], [6.718, 0.296, 14.022], [9.658, 3.0, 8.763], [2.955, 2.134, 13.477], [2.437, 2.69, 6.329], [3.133, 4.696, 13.157], [10.167, 6.987, 8.509], [7.498, 5.84, 11.371], [6.008, 2.98, 10.08], [0.587, 0.251, 14.112], [7.506, 3.908, 5.415], [1.726, 8.393, 10.733], [5.29, 10.074, 10.091], [3.308, 9.922, 7.633], [0.004, 8.364, 13.105], [5.055, 7.336, 6.47], [0.633, 9.461, 10.215], [9.071, 7.493, 9.564], [6.387, 5.818, 10.173], [8.804, 10.314, 12.762], [9.601, 8.902, 10.098], [6.396, 6.686, 14.106], [1.452, 8.335, 6.729], [1.031, 9.946, 8.729], [3.101, 7.7, 10.252], [3.413, 3.196, 11.044], [5.306, 8.948, 6.247], [3.526, 6.631, 11.395], [7.762, 4.272, 11.725], [5.923, 6.235, 5.605], [10.247, 4.506, 8.915], [1.723, 9.815, 7.308], [6.281, 4.722, 6.176], [6.855, 5.044, 7.666], [4.933, 3.802, 6.248], [8.547, 2.899, 7.584], [9.44, 5.187, 6.511], [0.447, 2.175, 8.178], [0.943, 2.064, 6.608], [4.836, 10.209, 7.205], [2.564, 3.343, 12.445], [7.429, 2.892, 10.898], [2.662, 2.369, 16.741], [0.227, 9.08, 17.134], [0.553, 6.407, 22.522], [0.547, 8.848, 22.583], [9.302, 2.46, 22.16], [2.298, 6.456, 20.563], [4.048, 6.405, 22.52], [2.299, 1.208, 20.579], [2.298, 7.702, 22.152], [0.647, 3.878, 16.904], [8.498, 3.04, 14.784], [9.299, 9.181, 20.77], [0.962, 3.434, 12.235], [5.801, 2.46, 22.161], [4.022, 5.351, 18.929], [6.005, 1.474, 18.293], [9.306, 4.823, 16.925], [2.229, 6.421, 18.444], [5.796, 6.46, 20.562], [0.723, 2.902, 15.221], [0.552, 5.043, 21.045], [2.299, 3.926, 20.763], [7.55, 8.848, 22.585], [0.55, 3.605, 22.579], [7.524, 0.144, 18.993], [9.299, 7.704, 22.153], [5.922, 0.139, 16.818], [3.315, 7.75, 17.559], [8.865, 7.929, 17.355], [4.251, 2.572, 18.722], [1.926, 10.324, 16.943], [7.415, 3.982, 16.13], [4.049, 10.295, 21.061], [0.465, 10.474, 18.951], [9.302, 6.456, 20.566], [2.143, 1.184, 14.971], [7.551, 10.296, 21.063], [5.801, 3.931, 20.766], [7.551, 1.163, 22.538], [2.3, 2.458, 22.161], [0.549, 10.295, 21.062], [9.303, 3.926, 20.761], [7.553, 5.042, 21.042], [0.553, 1.161, 22.538], [4.048, 8.847, 22.581], [9.202, 1.175, 18.445], [4.051, 1.161, 22.536], [7.003, 5.353, 14.808], [0.6, 7.639, 18.49], [2.344, 5.006, 16.939], [7.765, 2.535, 17.935], [5.801, 9.185, 20.773], [7.553, 3.605, 22.576], [5.8, 1.212, 20.579], [5.799, 7.703, 22.152], [0.667, 7.983, 15.594], [9.373, 6.318, 18.384], [6.739, 8.016, 14.899], [4.049, 5.042, 21.044], [2.298, 9.181, 20.77], [5.686, 5.172, 17.001], [9.3, 1.207, 20.58], [3.965, 10.498, 18.741], [7.548, 6.408, 22.516], [7.045, 6.718, 12.606], [2.234, 1.214, 18.417], [0.552, 5.132, 18.886], [3.75, 10.479, 15.266], [4.049, 3.604, 22.577], [4.126, 3.851, 17.243], [4.142, 9.481, 16.968], [5.731, 6.498, 18.432], [5.398, 0.962, 15.053], [7.525, 5.669, 18.914], [7.405, 9.137, 16.425], [10.103, 3.893, 13.689], [4.784, 6.577, 13.834], [9.206, 10.489, 16.766], [8.42, 1.155, 14.581], [5.664, 2.738, 16.434]]}, "structure_after_r2SCAN": {"cell_angstrom": [10.5, 10.5, 28.0], "elements": "O Si O Si O O Si Si O Si O Si O O O O Si O O O O Si Si O O O Si O O O O O Si O O O O Si O O O O Si O O Si Si Si O O O Si O O Si O O O O O O Si Si O O O O O Si Si Si Si O Hf O O Hf O O O Hf Hf O O O Hf O Hf O Hf O O Hf O O O O Hf O O O O O Hf Hf O O Hf Hf O O Hf Hf O Hf O O Hf O O O O O O O O Hf O Hf O Hf O O O O O O Hf O O O Hf Hf Hf Li O In In O O Li O", "tags": "00111000011111000101011110011001010101110110101111110011011000000000001111222222211212111121222212111111212122222222212111122221112212121111211111111111", "positions_angstrom": [[10.264, 2.8, 5.692], [2.263, 7.018, 7.237], [2.006, 7.06, 13.609], [10.102, 9.799, 12.86], [4.232, 8.811, 10.16], [3.798, 2.827, 8.482], [10.419, 5.594, 7.732], [8.931, 3.667, 6.201], [3.517, 6.931, 6.234], [3.262, 6.327, 12.93], [4.276, 0.962, 10.28], [4.385, 2.555, 9.979], [5.394, 8.613, 16.921], [7.421, 1.798, 12.079], [2.628, 7.058, 8.817], [5.298, 7.05, 8.058], [6.586, 6.3, 8.65], [0.402, 10.405, 11.544], [7.691, 7.498, 8.715], [8.879, 6.442, 10.776], [1.378, 5.684, 7.054], [0.509, 7.187, 14.192], [7.104, 0.241, 12.506], [8.802, 2.573, 10.065], [10.267, 5.725, 14.279], [4.754, 1.205, 6.54], [3.985, 2.627, 6.877], [6.265, 10.081, 11.264], [-0.099, 2.828, 17.51], [5.816, 10.239, 8.511], [1.142, 0.468, 6.323], [6.567, 0.434, 14.008], [9.658, 3.0, 8.763], [2.602, 2.158, 13.078], [2.437, 2.69, 6.329], [3.082, 4.728, 13.151], [10.167, 6.987, 8.509], [7.464, 5.853, 11.296], [6.007, 2.928, 10.15], [0.097, 0.126, 14.166], [7.506, 3.908, 5.415], [1.649, 8.399, 10.732], [5.171, 10.123, 10.059], [3.308, 9.922, 7.633], [-0.241, 8.212, 13.166], [5.055, 7.336, 6.47], [0.575, 9.474, 10.212], [9.07, 7.488, 9.551], [6.404, 5.653, 10.094], [8.536, 10.023, 12.604], [9.549, 8.92, 10.051], [6.179, 6.913, 13.777], [1.452, 8.335, 6.729], [1.031, 9.946, 8.729], [3.027, 7.726, 10.237], [3.427, 3.396, 10.946], [5.306, 8.948, 6.247], [3.381, 6.6, 11.329], [7.835, 4.296, 11.75], [5.923, 6.235, 5.605], [10.247, 4.506, 8.915], [1.723, 9.815, 7.308], [6.281, 4.722, 6.176], [6.855, 5.044, 7.666], [4.933, 3.802, 6.248], [8.547, 2.899, 7.584], [9.44, 5.187, 6.511], [0.447, 2.175, 8.178], [0.943, 2.064, 6.608], [4.836, 10.209, 7.205], [2.416, 3.524, 12.239], [7.439, 2.879, 10.915], [2.361, 2.536, 16.148], [-0.275, 9.489, 16.741], [-0.074, 6.836, 21.982], [-0.079, 9.278, 22.043], [8.675, 2.89, 21.62], [1.671, 6.885, 20.023], [3.421, 6.835, 21.98], [1.672, 1.638, 20.039], [1.672, 8.131, 21.612], [-0.096, 4.34, 16.138], [8.278, 3.338, 14.714], [8.672, 9.61, 20.23], [0.864, 3.828, 11.875], [5.174, 2.89, 21.621], [3.346, 5.681, 18.388], [5.398, 1.888, 17.865], [8.62, 5.3, 16.529], [1.568, 6.805, 17.849], [5.169, 6.889, 20.022], [0.352, 2.987, 14.684], [-0.075, 5.473, 20.505], [1.672, 4.356, 20.224], [6.923, 9.278, 22.045], [-0.077, 4.035, 22.04], [6.962, 0.568, 18.467], [8.672, 8.134, 21.613], [5.331, 0.548, 16.42], [3.048, 8.046, 17.389], [8.42, 8.442, 16.82], [3.567, 2.977, 18.267], [1.506, 10.626, 16.541], [6.904, 4.288, 15.822], [3.423, 10.724, 20.521], [-0.131, 10.911, 18.406], [8.675, 6.886, 20.026], [1.747, 1.301, 14.612], [6.924, 10.726, 20.523], [5.174, 4.36, 20.226], [6.924, 1.593, 21.998], [1.673, 2.888, 21.621], [-0.077, 10.725, 20.522], [8.676, 4.356, 20.222], [6.926, 5.472, 20.502], [-0.074, 1.591, 21.998], [3.421, 9.276, 22.041], [8.65, 1.649, 17.942], [3.424, 1.59, 21.997], [6.63, 5.47, 14.314], [0.053, 8.158, 18.183], [1.708, 5.249, 16.415], [7.174, 3.005, 17.608], [5.174, 9.614, 20.234], [6.926, 4.035, 22.036], [5.173, 1.642, 20.039], [5.172, 8.132, 21.612], [0.562, 7.847, 15.692], [8.734, 6.808, 17.905], [6.778, 8.176, 14.47], [3.422, 5.472, 20.504], [1.672, 9.611, 20.23], [5.079, 5.564, 16.484], [8.674, 1.637, 20.04], [3.432, 10.913, 18.306], [6.921, 6.838, 21.976], [6.797, 6.893, 12.262], [1.717, 1.675, 17.9], [-0.091, 5.59, 18.33], [3.336, 10.555, 14.765], [3.422, 4.033, 22.037], [3.53, 4.218, 16.735], [3.681, 9.813, 16.584], [5.008, 6.944, 17.868], [4.957, 1.266, 14.677], [6.88, 6.172, 18.383], [6.913, 9.646, 15.839], [9.767, 3.973, 13.172], [4.554, 6.922, 13.666], [8.702, 10.968, 16.282], [8.506, 1.468, 14.629], [5.142, 3.095, 16.036]]}, "run_times": ["melt and quench of 2 cells with the learned potential PET-MAD, 64 runs (152 atoms): 3,425 to 6,943 s each on 4 vCPUs (AMD EPYC, Intel Xeon).", "r²SCAN relaxation, 128 runs (152 atoms): 103 to 882 s each on 16 vCPUs (AMD EPYC, Intel Xeon).", "HSE06 single point, 4 runs (152 atoms): 341 to 690 s each on 16 vCPUs (AMD EPYC, Intel Xeon)."]}